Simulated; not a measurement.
{"formula": "CaLaTi2O6", "space_group": "Pmn2_1", "property": "surface energy and work function", "of": {"face": "(0 1 0)", "termination": "2 O, with La at 1.01 Å beneath it as cut"}, "method": {"name": "r²SCAN on a slab", "program": "dft", "known_error": "In our r²SCAN tests on four faces of Fe and Ni, work functions were 0.25 to 1.0 eV too low, and Fe's mean surface energy matched measurement; other magnets' are untested."}, "notes": ["The slab was started in the crystal's magnetic order, and no other was tried at the face.", "The surface stress is rough: in our test on one face of a metal, it went from 0.8 to 1.9 N/m with the mesh and the thickness.", "The moments are sizes, for each element's outermost atoms, however deep those lie. Each is within a sphere whose radius is about 0.4 of its atom's shortest bond, so a change in that bond at the face changes the value by that alone.", "The cut breaks 14.1 La–O (2.57 to 2.68 Å) and 9.4 Ti–O (1.99 Å) bonds per nm², besides 4.7 Ca–O (3.11 Å) contacts, for the two new faces together.", "The slab's atoms weren't shaken in DFT, so any distortion that orders the orbitals at the face may have been missed. In our tests with a U on six faces whose ions have a choice of orbitals, shaking lowered two surface energies, by 12 and 23%.", "The slab is bare and stoichiometric. A learned potential (PET-OMat) chose its cut and starting positions, from which r²SCAN relaxed it. A reconstruction may have been missed, and no other thickness was tried.", "The remaining notes are on the crystal's structure and ground state.", "Without a U, r²SCAN can turn an insulating oxide or halide with moments into a metal.", "r²SCAN can give a metal moments that are too large, or that the real one lacks, and can choose the wrong order."], "caution": "Some of these results are doubtful; see the notes after them.", "structure": {"cell": {"a": 7.771, "b": 5.527, "c": 5.48}, "sites": [["Ca", "2a", 0, 0.2086, 0], ["La", "2a", 0, 0.7204, 0.4873], ["Ti", "4b", 0.2491, 0.2505, 0.4921], ["O", "2a", 0, 0.2621, 0.5676], ["O", "2a", 0, 0.7675, 0.9276], ["O", "4b", 0.2108, 0.4613, 0.2026], ["O", "4b", 0.2155, 0.9664, 0.2763]], "relaxed_in": "r²SCAN", "starting_structure": "a guess, made by putting other elements into another crystal's structure, and relaxing or resizing it with learned potentials", "slab": {"atoms": 40, "thickness_A": 11.1, "surface_cell": {"a": 5.48, "b": 7.77, "gamma": 90.0}}}, "values": {"surface_energy_J_per_m2": 1.37, "work_function_eV": 2.72, "tensile_surface_stress_averaged_over_directions_N_per_m": 0.8, "outer_atoms_move_out_from_slab_middle_A": {"O": -0.24}, "moment_within_spheres_of_topmost_atoms_μB": {"Ti": 0.23}, "their_moment_within_spheres_in_the_crystal_μB": {"Ti": 0.32}}, "ground_state": {"method": "r²SCAN", "program": "dft", "energy_above_hull_meV_per_atom": 0, "magnetic_order": "ferromagnetic", "kind_of_order_is_decided_in_this_method": false}, "notes_on_the_results": {"notes": ["Those differ slightly, which adds to the error of any difference between the runs, and can by itself fail a check.", "In r²SCAN+U (U = 1.4 eV on Ti) the crystal has a gap of 0.26 eV. Here it's relaxed and cut without the U, which our slabs keep only for closed shells, or for magnets with a clear gap. The slab's d or f electrons may still have settled in other orbitals than the crystal's, which isn't checked directly.", "Another cut of this face gives 1.29 J/m².", "The remaining notes are on the crystal's structure and ground state.", "The magnetic order is undecided, since the lowest states are too close to rank with confidence."]}, "run_times": {"this_property": ["The learned potential PET-OMat, first guess at the structure, which DFT may not use (20 atoms): 11 s on 4 vCPUs (AMD EPYC).", "The learned potential PET-OMat, screening and relaxations of candidate slabs, 3 runs (at most 96 atoms): from 2.0 min (1 face) to 5.3 min (12 faces) on 16 vCPUs (AMD EPYC), summing to 9.5 min.", "r²SCAN relaxation in a fixed cell, 3 runs (40 atoms, 35 k-points, spin-polarised, cell with vacuum): from 1.9 min to 2.9 min (both of those: 7 steps) on 16 vCPUs, summing to 7.1 min.", "r²SCAN single point, 6 runs (spin-polarised): from 46 s (20 atoms, 840 k-points) to 3.7 min (40 atoms, 70 k-points, cell with vacuum) on 16 vCPUs, summing to 12 min.", "r²SCAN relaxation in a fixed cell (40 atoms, 49 k-points, spin-polarised, cell with vacuum, 7 steps): 14 min on 16 vCPUs (AMD EPYC).", "r²SCAN single point (40 atoms, 100 k-points, spin-polarised, cell with vacuum): 40 min on 16 vCPUs (Intel Xeon).", "Together these used 22 vCPU-hours.", "These runs were for 4 cuts of its faces together."]}}